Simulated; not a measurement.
{"formula": "NbVIr2Ge2", "space_group": "Pm", "property": "effective masses", "method": {"name": "r²SCAN without spin–orbit coupling or phonons, as the bare bands' conductivity masses, averaged over each edge's carriers at 300 K", "program": "The DFT code and BoltzTraP2 26.3.1"}, "notes": ["A carrier's mass is the harmonic mean over directions.", "The distance to the next band is the least at one k-point, among the states within 0.1 eV of the edge.", "Spin–orbit coupling on its heavy atoms can change the masses markedly.", "Coordinates of k are in the reciprocal axes of the conventional cell.", "The remaining notes are on the crystal's structure and ground state.", "In an intermetallic compound, boride, carbide or silicide of a transition metal, the gap in r²SCAN can be too wide as well as too narrow."], "caution": "Some of these results are doubtful; see the notes after them.", "structure": {"cell": {"a": 8.336, "b": 4.171, "c": 12.502, "beta": 109.47}, "sites": [["Nb", "1a", 0, 0, 0], ["Nb", "1a", 0.2512, 0, 0.4968], ["Nb", "1a", 0.5024, 0, 0.9991], ["Nb", "1b", 0.1236, 0.5, 0.7464], ["V", "1a", 0.7473, 0, 0.4949], ["V", "1b", 0.3773, 0.5, 0.2491], ["V", "1b", 0.6254, 0.5, 0.7448], ["V", "1b", 0.8752, 0.5, 0.2501], ["Ir", "1a", 0.1871, 0, 0.8737], ["Ir", "1a", 0.4414, 0, 0.37], ["Ir", "1a", 0.6869, 0, 0.8681], ["Ir", "1a", 0.9324, 0, 0.3719], ["Ir", "1b", 0.0647, 0.5, 0.1296], ["Ir", "1b", 0.3194, 0.5, 0.6236], ["Ir", "1b", 0.567, 0.5, 0.1282], ["Ir", "1b", 0.8055, 0.5, 0.6177], ["Ge", "1a", 0.1261, 0, 0.2509], ["Ge", "1a", 0.3778, 0, 0.7477], ["Ge", "1a", 0.6268, 0, 0.2489], ["Ge", "1a", 0.8699, 0, 0.7425], ["Ge", "1b", 0.2524, 0.5, 0.003], ["Ge", "1b", 0.5008, 0.5, 0.4935], ["Ge", "1b", 0.7508, 0.5, 0.9976], ["Ge", "1b", 0.9964, 0.5, 0.4958]], "relaxed_in": "r²SCAN", "starting_structure": "a calculated one from the Open Quantum Materials Database"}, "values": {"electron_mass_mₑ": 0.43, "electron_masses_by_direction_mₑ": {"normal to the ab plane": 0.36, "along b": 0.47, "along a": 0.47}, "electron_density_of_states_mass_mₑ": 0.51, "effective_density_of_conduction_states_at_300_K_per_cm3": 9e+18, "conduction_bottom_at": "zone-boundary point k = (0, 0.5, 0.5)", "distance_to_the_next_conduction_band_eV": 0.06, "hole_mass_mₑ": 0.8, "hole_masses_by_direction_mₑ": {"at 6° from a": 0.76, "at 6° from the normal to the ab plane": 0.8, "along b": 0.85}, "hole_density_of_states_mass_mₑ": 1.2, "effective_density_of_valence_states_at_300_K_per_cm3": 3.3e+19, "valence_top_at": "zone-boundary point k = (0, 0.5, 0)", "distance_to_the_next_valence_band_eV": 0.01}, "ground_state": {"method": "r²SCAN", "program": "dft", "energy_above_hull_meV_per_atom": 13, "magnetic_order": "none"}, "notes_on_the_results": {"notes": ["HSE06 puts the valence top at zone-boundary point k = (0, 0, 0.5), so the holes' masses may differ from these.", "The gap of these bands, 0.53 eV, is well under HSE06's with spin–orbit coupling, 1.13, so their edges may be other states than the real ones, or have other shapes."], "on_the_method": {"known_error": "These bands' gap is far from HSE06's, which our tests don't cover, and a light band's mass can then be off by a factor of two or more."}}, "run_times": {"this_property": ["r²SCAN single point with band energies, 6 runs (24 atoms, 60 k-points): from 32 s (bands at 42 k-points) to 3.4 min (bands at 320 k-points) on 16 vCPUs (AMD EPYC), summing to 13 min.", "BoltzTraP2, band interpolation and Boltzmann transport (24 atoms, 11 bands, 672 irreducible k-points): 20 s on 4 vCPUs (AMD EPYC).", "Together these used 3.4 vCPU-hours."]}}